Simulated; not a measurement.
{"formula": "Cs2PbZrO4", "space_group": "Pmmn", "property": "relaxed structure and formation energy", "method": {"name": "r²SCAN", "program": "dft", "known_error": "On oxides and halides in our tests, it missed measured formation enthalpies by 0.07 eV per atom and volumes by 1% on average. Its competing phases and elements may have used any of our builds. Put on one zero, their energies agreed within 0.13 meV per atom in nine of ten, but about one magnetic run in fifty ended in another state."}, "notes": ["A learned potential took the relaxation's first steps, and DFT finished it. No distortion of lower symmetry was looked for, except any that an order of spins or orbitals brings, so the crystal may be unstable against one.", "The values with spin–orbit coupling rest on a further run, with no atom moved. All the others leave it out. In our tests on four compounds of Pb, formation energies lay 0.12 eV per atom below measured enthalpies on average without the coupling, and 0.03 below with it.", "The hull is built from a list of measured and predicted phases of these elements, in the same method. Most of those were relaxed by a learned potential and then loosely by DFT, which in a few left the potential's cell as it was.", "In our tests the cohesive energies of 22 transition metals missed by 0.4 eV per atom on average, and a compound carries its elements' errors in proportion.", "Without spin–orbit coupling, which lowers free atoms of Tl, Pb, Bi and Po, the cohesive energy is too high.", "A label such as O1 counts that element's sites, in the structure's order.", "The formation energy is relative to bcc Cs, fcc Pb, ω-Zr (lower in r²SCAN than its usual form) and O₂ molecules.", "Our list of phases has no other structure of this formula, so none was compared.", "The gap in r²SCAN is typically 20 to 30% too narrow, by our tests.", "With spin–orbit coupling a gap in r²SCAN is usually too narrow, so it needn't be nearer the real one than the gap without."], "values": {"formation_energy_eV_per_atom": -2.234, "energy_above_hull_meV_per_atom": 78, "cohesive_energy_eV_per_atom": 4.89, "band_gap_eV": 3.45, "gap_is_direct": false, "least_direct_gap_eV": 3.47, "density_g_per_cm3": 5.56, "volume_Å3_per_atom": 23.44, "magnetic_order": "none", "formation_energy_with_spin_orbit_eV_per_atom": -2.204, "band_gap_with_spin_orbit_eV": 3.35, "least_direct_gap_with_spin_orbit_eV": 3.37, "dimensions_of_bonding": 3, "is_polar": false, "nearest_neighbours_Å": {"Zr–O": 1.94, "Pb–O": 2.18, "Cs–O": 3.0}, "neighbours": {"Cs": "7 O at 3.00 to 3.29 Å", "Pb": "4 O (2 at 2.18 and 2 at 2.60 Å, the nearest two 93° apart) [PbO₄, with angles of 93, 97 and 161°]", "Zr": "4 O (2 at 1.94 and 2 at 2.00 Å) [ZrO₄ tetrahedron, angles 108 to 114°]", "O1": "1 Zr at 1.94 Å, 1 Pb at 2.60 Å (Zr–O–Pb 138°) and 3 Cs (1 at 3.00 and 2 at 3.24 Å)", "O2": "1 Zr at 2.00 Å, 1 Pb at 2.18 Å (Zr–O–Pb 172°) and 4 Cs (2 at 3.26 and 2 at 3.29 Å)"}, "shortest_distances_of_other_pairs_Å": {"Cs–Zr": 3.66, "Cs–Pb": 3.89}, "lowest_mixture_of_other_formulas": [{"formula": "Cs2ZrO3", "space_group": "Cmcm", "share_of_atoms": 0.75, "formation_energy_eV_per_atom": -2.667, "structure_is_from": "the Materials Project"}, {"formula": "PbO", "space_group": "P4/nmm", "share_of_atoms": 0.25, "formation_energy_eV_per_atom": -1.248, "structure_is_from": "the Materials Project"}], "energy_above_that_mixture_meV_per_atom": 78}, "structure": {"origin_choice": 2, "cell": {"a": 6.432, "b": 8.386, "c": 6.954}, "sites": [["Cs", "4e", 0.25, 0.0093, 0.2224], ["Pb", "2a", 0.25, 0.25, 0.7348], ["Zr", "2b", 0.25, 0.75, 0.6466], ["O", "4e", 0.25, 0.555, 0.7979], ["O", "4f", 0.0035, 0.25, 0.5187]], "relaxed_in": "r²SCAN", "before_relaxation": {"source": "a calculated one from the Alexandria database", "space_group": "Pmmn", "origin_choice": 2, "cell": {"a": 6.551, "b": 8.448, "c": 7.095}, "sites": [["Cs", "4e", 0.25, 0.0077, 0.2215], ["Pb", "2a", 0.25, 0.25, 0.7249], ["Zr", "2b", 0.25, 0.75, 0.6521], ["O", "4e", 0.25, 0.5538, 0.8032], ["O", "4f", 0.001, 0.25, 0.5126]]}}, "notes_on_the_results": {"notes": ["Through its 4 O, Pb shares corners with 4 Zr. Through its 4 O, Zr shares corners with 4 Pb. That count leaves out Cs.", "No moments survive from a start with parallel spins.", "The band gap is indirect, from a point near k = (0.37, 0, 0.43) to a point near k = (0.3, 0, 0). The least direct gap lies at a point near k = (0.32, 0, 0). Here k is in the reciprocal axes of the conventional cell."]}, "run_times": {"relaxation_and_ground_state": ["The learned potential PET-MAD, first guess at the structure, which DFT may not use (16 atoms): 8 s on 4 vCPUs (AMD EPYC).", "r²SCAN single point, 3 runs (16 atoms): from 14 s (3×3×3 k-mesh) to 37 s (120 k-points) on 4 vCPUs (Intel Xeon), summing to 79 s.", "r²SCAN relaxation (16 atoms, 36 k-points, 7 steps): 22 s on 16 vCPUs (Intel Xeon).", "r²SCAN single point with band energies, 2 runs (16 atoms, 36 k-points): 8 s (bands at 40 k-points) and 20 s (bands at 67 k-points) on 16 vCPUs (Intel Xeon).", "r²SCAN+SOC single point with band energies, 2 runs (16 atoms, 3×3×3 k-mesh): 22 s (with a search for the band edges over many further k-points) and 25 s (bands at 15 k-points) on 16 vCPUs (Intel Xeon).", "Together these used 32 vCPU-minutes."]}}